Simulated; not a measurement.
{"property": "energy of a planar fault", "host": "GaP", "host_structure": "zinc-blende", "fault": "twin lamella three spacings thick on (1 1 1)", "series": ["The twin lamella three spacings thick on (1 1 1) in zinc-blende crystals", "Planar faults in zinc-blende GaP"], "definition": "The energy is the excess over the perfect crystal, for each unit of the fault's area. The energy is the whole inclusion's, with both its faces.", "method": "r²SCAN, with plane waves and PAW, in a periodic cell of 36 atoms with no vacuum, and one fault in its 57 Å. The stacking defines the structure, so none was searched for. The atoms and the cell relaxed along the normal, keeping the threefold symmetry. The plane waves faded out smoothly about a cutoff of 360 eV, with Gaussian smearing of 0.01 eV, and energies are taken to zero width. It was relaxed on 7×7×1 k-points, and its energy is on 12×12×1. The DFT code's search for lower electronic states ran on each final structure, and included magnetic ones. HSE06, PBEsol and LDA repeated it as single points on r²SCAN's structures, at 300, 300 and 300 eV. The structures were scaled by 0.998 for PBEsol and 0.989 for LDA, which brings the pure host to that functional's own volume. HSE06 took the coarser mesh, and its energies add r²SCAN's change from that to the finer one. TASK gave band edges alone. There is no spin–orbit coupling, and no vibration or temperature. Neighbours are listed out to 2.88 Å, or to 1.22 times the nearest one's distance if that is more.", "known_errors": "Against measured intrinsic, I2 and single Shockley faults in 20 semiconductors, the median error was 10% (6 mJ/m²) in r²SCAN, 11% in HSE06, 18% in PBEsol and 29% in LDA. r²SCAN missed by a factor of 1.7 to 4.6 in ZnO, where it was low, and in GaN, InN, BeO, ZnS and ZnSe, where it was high. Other stackings' energies weren't checked. Cells half as long again moved 14 faults' energies by 1.2 mJ/m² (0.5%) on average, and at most by 9 (2.5%).", "fault_energy_mJ_per_m2": {"r2SCAN": 42.4, "HSE06": 35.1, "PBEsol": 32.7, "LDA": 34.4}, "agreement": "The methods agree on the sign. They span 9.7, or 27% of their mean size.", "band_edges": {"about": "These are one-electron levels of the repeated cell, with no exciton. Each shift is from the perfect crystal's edge, aligned by the atoms' potentials midway between faults, and a narrowing over the gap means that the bands overlap. r²SCAN looked for the edges at the crystal's valleys and along lines of the plane's zone, and the other functionals took its best k-points, which are in the cell's first two reciprocal vectors. A share is a level's within 7 Å of a fault's middle, where 28% of the atoms lie. A level that the fault binds weakly or repels depends on the faults' spacing, and on the field that their steps of potential leave between them. A shift away from the gap comes from the repetition, and a lone fault has none. Against 12 measured falls of an exciton's energy at stacking faults, HSE06's narrowing had a median error of 23% (0.03 eV). It was within 15% for six of seven faults in 4H-SiC and 78% too large for the (4,1) fault, and 31 to 52% too small in GaN, ZnO and GaAs. Other boundaries' levels weren't checked. Cells half as long again moved five narrowings by 0.02 eV (14%) on average, and more than doubled 3C-SiC's, which is polar.", "HSE06": {"perfect_gap_eV": 2.258, "narrowing_eV": 0.016, "last_filled_level": {"shift_eV": 0.017, "share_near_a_fault": 0.54, "k_in_the_plane": [0.0, 0.0]}, "first_empty_level": {"shift_eV": 0.001, "share_near_a_fault": 0.37, "k_in_the_plane": [0.431, 0.0]}}, "r2SCAN": {"perfect_gap_eV": 1.848, "narrowing_eV": 0.03, "last_filled_level": {"shift_eV": 0.018, "share_near_a_fault": 0.52, "k_in_the_plane": [0.0, 0.0]}, "first_empty_level": {"shift_eV": -0.013, "share_near_a_fault": 0.48, "k_in_the_plane": [0.431, 0.0]}}, "TASK": {"perfect_gap_eV": 2.381, "narrowing_eV": 0.02, "last_filled_level": {"shift_eV": 0.015, "share_near_a_fault": 0.49, "k_in_the_plane": [0.0, 0.0]}, "first_empty_level": {"shift_eV": -0.005, "share_near_a_fault": 0.42, "k_in_the_plane": [0.431, 0.0]}}, "agreement_on_the_narrowing": "The methods agree on the sign. They span 0.014, or 64% of their mean size."}, "rise_in_an_electron's_potential_energy_across_the_fault_towards_the_cation_face_eV": {"r2SCAN": -0.01, "HSE06": -0.001, "PBEsol": -0.013, "LDA": -0.02}, "at_the_fault_r2SCAN": {"energy_for_each_cell_of_the_plane_meV": 34.0, "area_of_that_cell_ang2": 12.87, "on_the_coarser_mesh_mJ_per_m2": 42.6, "expansion_along_the_normal_ang": 0.031, "before_relaxing_mJ_per_m2": 44.4, "layers_by_cubic_or_hexagonal_stacking": "ccccccchcchccccccc", "nearest_inequivalent_atoms": [{"element": "P", "height_ang": -3.54, "stacking": "hexagonal", "neighbours_ang": "3 Ga at 2.361, 1 Ga at 2.373", "bader_charge_e": -0.93}, {"element": "Ga", "height_ang": -2.75, "stacking": "cubic", "neighbours_ang": "4 P at 2.361", "bader_charge_e": 0.93}, {"element": "P", "height_ang": -0.4, "stacking": "cubic", "neighbours_ang": "4 Ga at 2.361", "bader_charge_e": -0.92}, {"element": "Ga", "height_ang": 0.39, "stacking": "cubic", "neighbours_ang": "4 P at 2.361", "bader_charge_e": 0.92}, {"element": "P", "height_ang": 2.75, "stacking": "cubic", "neighbours_ang": "4 Ga at 2.362", "bader_charge_e": -0.93}, {"element": "Ga", "height_ang": 3.54, "stacking": "hexagonal", "neighbours_ang": "3 P at 2.363, 1 P at 2.373", "bader_charge_e": 0.92}]}, "perfect_crystal_r2SCAN": {"space_group": "F-43m (216)", "unstrained_cell_to_which_the_indices_refer": {"a_ang": 5.452, "b_ang": 5.452, "c_ang": 5.452, "alpha": 90.0, "beta": 90.0, "gamma": 90.0}, "bulk_modulus_at_fixed_shape_and_sites_GPa": 88, "unstrained_gap_eV": 1.85, "atoms": [{"element": "P", "neighbours_ang": "4 Ga at 2.361", "bader_charge_e": -0.92}, {"element": "Ga", "neighbours_ang": "4 P at 2.361", "bader_charge_e": 0.92}]}, "structure_r2SCAN": {"space_group": "P3m1 (156)", "cell_ang": [[3.855, 0.0, 0.0], [1.928, 3.339, 0.0], [0.0, 0.0, 56.69]], "atoms_ang": ["Ga 0.000 0.000 -0.016", "P 0.000 0.000 2.345", "Ga 3.855 2.226 3.132", "P 3.855 2.226 5.493", "Ga 1.928 1.113 6.279", "P 1.928 1.113 8.640", "Ga 0.000 0.000 9.427", "P 0.000 0.000 11.788", "Ga 3.855 2.226 12.575", "P 3.855 2.226 14.935", "Ga 1.928 1.113 15.722", "P 1.928 1.113 18.083", "Ga 0.000 0.000 18.870", "P 0.000 0.000 21.229", "Ga 3.855 2.226 22.022", "P 3.855 2.226 24.394", "Ga 0.000 0.000 25.183", "P 0.000 0.000 27.543", "Ga 1.928 1.113 28.329", "P 1.928 1.113 30.688", "Ga 3.855 2.226 31.481", "P 3.855 2.226 33.854", "Ga 1.928 1.113 34.643", "P 1.928 1.113 37.002", "Ga 0.000 0.000 37.788", "P 0.000 0.000 40.149", "Ga 3.855 2.226 40.936", "P 3.855 2.226 43.297", "Ga 1.928 1.113 44.083", "P 1.928 1.113 46.444", "Ga 0.000 0.000 47.231", "P 0.000 0.000 49.592", "Ga 3.855 2.226 50.379", "P 3.855 2.226 52.739", "Ga 1.928 1.113 53.526", "P 1.928 1.113 55.887"]}, "run_times": ["r²SCAN relaxation of the perfect crystal, in the DFT code (2 atoms): 7 s on 8 vCPUs (AMD EPYC).", "r²SCAN relaxation of a fault, with single points of it and of the perfect crystal, in the DFT code (36 atoms): 537 s on 16 vCPUs (Intel Xeon).", "HSE06 single points on r²SCAN's structures, in the DFT code (36 atoms): 417 s on 16 vCPUs (AMD EPYC).", "PBEsol search for the perfect crystal's volume, in the DFT code (2 atoms): 5 s on 8 vCPUs (AMD EPYC).", "PBEsol single points on r²SCAN's structures, in the DFT code (36 atoms): 61 s on 16 vCPUs (AMD EPYC).", "LDA search for the perfect crystal's volume, in the DFT code (2 atoms): 5 s on 8 vCPUs (AMD EPYC).", "LDA single points on r²SCAN's structures, in the DFT code (36 atoms): 44 s on 16 vCPUs (AMD EPYC 9755).", "TASK single points on r²SCAN's structures, in the DFT code (36 atoms): 163 s on 16 vCPUs (Intel Xeon 6975P-C)."]}